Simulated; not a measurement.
{"formula": "Pd2ZnAl4", "space_group": "P4/mmm", "property": "electric field gradients and quadrupole couplings", "method": {"name": "r²SCAN", "program": "our DFT code", "known_error": "In our tests on 74 crystals, 83 quadrupole couplings of various elements lay typically 10% from the measured ones, and within 25% four times in five, though small ones can be far off."}, "notes": ["The gradients are for atoms at rest. Vzz is the tensor's principal value of largest size. A coupling is the size of eQVzz/h, for the isotope's tabulated quadrupole moment Q (Stone, IAEA, INDC(NDS)-0833, 2021). A site's number counts its element's sites in the structure's order."], "caution": "Some of these results are doubtful; see the notes after them.", "values": {"sites": {"Pd1": {"Vzz_1e21_V_per_m2": 3.71, "asymmetry": 0.0, "isotope": "105Pd", "quadrupole_coupling_size_MHz": 59.2, "highest_NQR_line_MHz": 17.8}, "Pd2": {"Vzz_1e21_V_per_m2": -5.5, "asymmetry": 0.0, "isotope": "105Pd", "quadrupole_coupling_size_MHz": 87.7, "highest_NQR_line_MHz": 26.3}, "Zn": {"Vzz_1e21_V_per_m2": 3.02, "asymmetry": 0.0, "isotope": "67Zn", "quadrupole_coupling_size_MHz": 8.91, "highest_NQR_line_MHz": 2.67}, "Al": {"Vzz_1e21_V_per_m2": -1.19, "asymmetry": 0.94, "Vzz_axis": "at right angles to c", "isotope": "27Al", "quadrupole_coupling_size_MHz": 4.23, "highest_NQR_line_MHz": 1.13}}}, "structure": {"cell": {"a": 4.119, "c": 6.406}, "sites": [["Pd", "1a", 0, 0, 0], ["Pd", "1d", 0.5, 0.5, 0.5], ["Zn", "1b", 0, 0, 0.5], ["Al", "4i", 0, 0.5, 0.2303]], "relaxed_in": "r²SCAN", "starting_structure": "a calculated one from the Alexandria database"}, "ground_state": {"method": "r²SCAN", "program": "our DFT code", "energy_above_hull_meV_per_atom": 60, "magnetic_order": "none"}, "notes_on_the_results": {"notes": ["By Löwdin's projections, Al's p orbital along the axis of Vzz holds 0.85 electrons, and the two across it 0.77 each on average. These counts move charge from anions to cations, so they compare only between sites with like neighbours, and to about 0.03 electron. In our tests an imbalance of under 0.2 electron followed the gradient poorly.", "The gradient at Pd1 and Pd2 is what is left of large parts that cancel. In our repeats of gradients over 0.3 × 10²¹ V/m² that passed our other checks, our DFT code's and VASP's sizes differed by over a quarter at 3 of 36 sites of Pd and 12 of 55 of Pt.", "At Pd1, Pd2 and Zn, a coarser mesh of k-points may change the gradient by up to a quarter, or by 0.04 × 10²¹ V/m² where it is small.", "Where the asymmetry is near 1, Vzz's sign and axis say little."]}, "run_times": {"this_property": ["Our DFT code, r²SCAN single point with electric field gradients (7 atoms, 3,528 k-points): 9 s on 16 vCPUs (AMD EPYC).", "Our DFT code, r²SCAN single point with electric field gradients (7 atoms, 1,690 k-points): 16 s on 4 vCPUs (AMD EPYC).", "Our DFT code, r²SCAN single point (7 atoms, 810 k-points): 11 s on 4 vCPUs (AMD EPYC).", "Together these used 4.2 vCPU-minutes."]}}